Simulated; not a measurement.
{"formula": "TiV2B6", "space_group": "P6/mmm", "property": "plasma frequency and Fermi velocity", "method": {"name": "r²SCAN", "program": "The DFT code and BoltzTraP2 26.3.1", "known_error": "In our tests on 28 metals, its plasma frequencies missed the measured ones by 13% in the median and were mostly too high, most of all in the magnets Fe and FeSn, at 1.7 and 2.6 times the measured."}, "notes": ["BoltzTraP2 interpolated the bands from 231 irreducible k-points. The sums over the Fermi surface are at 300 K, without spin–orbit coupling. The plasma frequency is Drude's, unscreened. All electrons are taken to have one mean free path λ, which isn't calculated. Correlations that make electrons heavier are left out."], "structure": {"cell": {"a": 5.194, "c": 3.079}, "sites": [["Ti", "1a", 0, 0, 0], ["V", "2c", "1/3", "2/3", 0], ["B", "6k", 0.335, 0, 0.5]], "relaxed_in": "r²SCAN", "starting_structure": "a calculated one from the Alexandria database"}, "values": {"plasma_frequency_eV": 5.23, "rms_fermi_velocity_1e5_m_per_s": 5.11, "resistivity_times_mean_free_path_1e-16_ohm_m2": 9.69, "lowest_plasma_frequency_eV": 5.17, "highest_plasma_frequency_eV": 5.34, "resistivity_times_mean_free_path_along_best_axis_1e-16_ohm_m2": 9.55, "resistivity_times_mean_free_path_along_worst_axis_1e-16_ohm_m2": 10.0}, "ground_state": {"method": "r²SCAN", "program": "dft", "energy_above_hull_meV_per_atom": 6, "magnetic_order": "none"}, "notes_on_the_results": {"notes": ["The plasma frequency is 5.17 eV in the ab plane and 5.34 along c, with a root mean square of 5.23. On their own k-mesh, these sums have 0.32 states per eV and atom at the Fermi level.", "The resistivity times λ is 9.55 × 10⁻¹⁶ Ω m² in the ab plane and 10.0 along c, with a harmonic mean of 9.69."]}, "run_times": {"this_property": ["r²SCAN single point with band energies, 2 runs (9 atoms, 832 k-points): 9 s (bands at 96 k-points) and 12 s (bands at 231 k-points) on 4 vCPUs (AMD EPYC).", "r²SCAN single point with band energies (9 atoms, 832 k-points, bands at 320 k-points): 6 s on 16 vCPUs (AMD EPYC).", "BoltzTraP2, band interpolation and Boltzmann transport, 2 runs (9 atoms): 6 s (3 bands, 96 irreducible k-points) and 9 s (4 bands, 231 irreducible k-points) on 4 vCPUs (AMD EPYC).", "Together these used 4.0 vCPU-minutes."]}}